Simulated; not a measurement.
{"formula": "LuCoC", "space_group": "P4_2/mmc", "property": "altermagnetism and spin splitting", "method": {"name": "r²SCAN", "program": "dft", "known_error": "Its classing of a given order agreed with a second analysis for all 137 antiferromagnets in our tests, so it is as sure as the calculated order and structure."}, "notes": ["In the calculated order, spins are opposed in half of the Co–Co pairs at 3.30 Å and in half at 3.60 Å. The real crystal's pattern can be another.", "The remaining notes are on the crystal's structure and ground state.", "r²SCAN can give a metal moments that are too large, or that the real one lacks, and can choose the wrong order."], "values": {"is_altermagnet": false, "largest_spin_moment_within_a_sphere_μB": 1.31, "best_other_order_less_best_altermagnet_meV_per_magnetic_atom": -136}, "structure": {"cell": {"a": 3.598, "c": 6.606}, "sites": [["Lu", "2e", 0, 0, 0.25], ["Co", "2b", 0.5, 0.5, 0], ["C", "2c", 0, 0.5, 0]], "relaxed_in": "r²SCAN", "starting_structure": "a calculated one from the Materials Project"}, "ground_state": {"method": "r²SCAN", "program": "dft", "energy_above_hull_meV_per_atom": 0, "magnetic_order": "antiferromagnetic"}, "notes_on_the_results": {"notes": ["It isn't an altermagnet, since a translation takes one spin's atoms to the other's, which makes the two spins' bands the same at every k-point. Of the orders that were searched, the best altermagnet lies 136 meV per Co higher. That compares the best order of each sort on the structure and k-points of the search's rougher runs, and so leaves out what each gains by relaxing."]}}